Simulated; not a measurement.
{"formula": "La2PdRhO6", "space_group": "C2/m", "property": "band gap", "method": {"name": "HSE06, without phonons or spin–orbit coupling", "program": "dft", "known_error": "In our one test on a magnet of a 4d or 5d metal HSE06's gap was about 2 eV wider than the measured one, and in 44 magnetic insulators of 3d metals it missed by 0.7 eV on average."}, "notes": ["Whether the gap is direct is judged in the zone of the magnetic cell, which is twice as large as the crystal's primitive cell and folds its bands.", "An atomic sphere holds only a third to three quarters of a 4d or 5d ion's spin.", "The remaining notes are on the crystal's structure and ground state.", "r²SCAN can choose the wrong magnetic order, or give one to a crystal that really has none."], "caution": "Some of these results are doubtful; see the notes after them.", "structure": {"cell": {"a": 10.589, "b": 5.349, "c": 5.089, "beta": 112}, "sites": [["La", "4i", 0.2374, 0, 0.7219], ["Pd", "2a", 0, 0, 0], ["Rh", "2d", 0, 0.5, 0.5], ["O", "4i", 0.3023, 0, 0.2131], ["O", "8j", 0.0758, 0.2472, 0.317]], "relaxed_in": "r²SCAN", "starting_structure": "a calculated one from the Alexandria database"}, "values": {"band_gap_eV": 1.73, "gap_type": "indirect", "least_direct_gap_eV": 1.81, "sizes_of_the_largest_moments_within_atomic_spheres_μB": {"Rh": 0.57}}, "ground_state": {"method": "r²SCAN", "program": "dft", "energy_above_hull_meV_per_atom": 71, "band_gap_eV": 0.43, "magnetic_order": "antiferromagnetic"}, "notes_on_the_results": {"notes": ["HSE06 can hold up moments and open a false gap in a compound of a 4d or 5d metal that is really a metal, as many ruthenates and molybdates are.", "The remaining notes are on the crystal's structure and ground state.", "The ground state leaves out spin–orbit coupling, which is strong on Rh, and can change or remove the moments, and with them the order and any gap."]}, "run_times": {"this_property": ["HSE06 single point with band energies (20 atoms, 30 k-points, bands at 8 k-points, spin-polarised): 87 s on 16 vCPUs (AMD EPYC)."]}}